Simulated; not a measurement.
{"formula": "UHIBr", "space_group": "R3m", "property": "relaxed structure and formation energy", "method": {"name": "r²SCAN+rVV10", "program": "dft", "known_error": "On compounds of Pa to Cm in our tests, with or without rVV10, it missed over 50 measured formation enthalpies by 0.07 to 0.08 eV per atom and 147 volumes by 2.2% on average. Its competing phases and elements may have used any of our builds. Put on one zero, their energies agreed within 0.13 meV per atom in nine of ten, but about one magnetic run in fifty ended in another state."}, "notes": ["A learned potential took the relaxation's first steps, and DFT finished it. No distortion of lower symmetry was looked for, except any that an order of spins or orbitals brings, so the crystal may be unstable against one.", "The values with spin–orbit coupling rest on a further run, with no atom moved and the spins started along c. All the others leave it out. With Pa to Cm we haven't tested the coupling's effect on the formation energy against measurement, and it can differ much between functionals and between programs.", "The hull is built from a list of measured and predicted phases of these elements, in the same method. Most of those were relaxed by a learned potential and then loosely by DFT, which in a few left the potential's cell as it was.", "In our tests the cohesive energies of Th to Cm missed by up to 1 eV per atom.", "The formation energy leaves out zero-point energy, which matters with so much hydrogen.", "Our list of phases has no other structure of this formula, so none was compared.", "A partly filled 5f shell has several states in r²SCAN, and a calculation can end in one that is up to 0.1 eV per atom above the lowest, with another gap and another ranking of the magnetic orders.", "The moments on uranium are the spins alone, without the orbital moment, which opposes the spin and is usually as large or larger. The real moments on uranium, and their order, may be quite different, or they may vanish.", "Uranium has no stable isotope, so this crystal is radioactive.", "With spin–orbit coupling a gap in r²SCAN+rVV10 is usually too narrow, so it needn't be nearer the real one than the gap without.", "r²SCAN+rVV10 can choose the wrong magnetic order, or give one to a crystal that really has none."], "structure": {"cell": {"a": 4.034, "c": 22.236}, "sites": [["U", "3a", 0, 0, 0], ["H", "3a", 0, 0, 0.3317], ["I", "3a", 0, 0, 0.5678], ["Br", "3a", 0, 0, 0.7537]], "relaxed_in": "r²SCAN+rVV10", "before_relaxation": {"source": "a calculated one from the Alexandria database", "space_group": "R3m", "cell": {"a": 3.891, "c": 23.789}, "sites": [["U", "3a", 0, 0, 0], ["H", "3a", 0, 0, 0.3316], ["I", "3a", 0, 0, 0.5735], ["Br", "3a", 0, 0, 0.75]]}}, "values": {"formation_energy_eV_per_atom": -1.202, "energy_above_hull_meV_per_atom": 1, "cohesive_energy_eV_per_atom": 4.02, "band_gap_eV": 0.97, "gap_is_direct": false, "least_direct_gap_eV": 0.99, "density_g_per_cm3": 7.09, "volume_Å3_per_atom": 26.12, "magnetic_order": "antiferromagnetic", "kind_of_order_is_decided_in_this_method": true, "net_moment_μB_per_formula_unit": 0.0, "formation_energy_with_spin_orbit_eV_per_atom": -1.165, "band_gap_with_spin_orbit_eV": 0.86, "dimensions_of_bonding": 2, "is_polar": true, "nearest_neighbours_Å": {"U–H": 2.33, "U–Br": 3.03, "H–I": 3.18}, "neighbours": {"U": "3 H at 2.33 Å, 3 Br at 3.03 Å and 3 I at 3.20 Å", "H": "3 U at 2.33 Å", "I": "3 H at 3.18 Å and 3 U at 3.20 Å", "Br": "3 U at 3.03 Å"}, "lowest_mixture_of_other_formulas": [{"formula": "UHBr2", "space_group": "P6_3/mmc", "share_of_atoms": 0.5, "formation_energy_eV_per_atom": -1.366, "structure_is_from": "OQMD"}, {"formula": "UHI2", "space_group": "P6_3/mmc", "share_of_atoms": 0.5, "formation_energy_eV_per_atom": -1.039, "structure_is_from": "OQMD"}], "energy_above_that_mixture_meV_per_atom": 1}, "notes_on_the_results": {"notes": ["Through its 3 H, 3 I and 3 Br, U shares faces with 6 U.", "The strongest bonds, judged by their lengths, form layers, and the shortest contact between those is I–Br at 4.02 Å.", "The formation energy is relative to α-U, H₂ molecules, solid I₂ and solid Br₂.", "Its gap is called direct or indirect in the zone of the magnetic cell, which is 4 times as large as the crystal's primitive cell and folds its bands. r²SCAN puts the filled 5f levels of uranium too high and the empty ones too low, so the real gap may be much wider than r²SCAN's, as it was by 1.5 to 2 eV in our tests of three dioxides."]}, "run_times": {"relaxation_and_ground_state": ["The learned potential PET-OMat, first guess at the structure, which DFT may not use (4 atoms): 9 s on 4 vCPUs (AMD EPYC).", "r²SCAN+rVV10 single point, 9 runs (spin-polarised): from 14 s (4 atoms, 108 k-points, light settings) to 67 s (8 atoms, 100 k-points, light settings) on 4 vCPUs, summing to 4.9 min.", "r²SCAN+rVV10 single point (16 atoms, 64 k-points, spin-polarised, light settings): 60 s on 16 vCPUs (Intel Xeon).", "r²SCAN+rVV10 relaxation, 2 runs (4 atoms, spin-polarised): 59 s (196 k-points, 2 steps) and 3.7 min (242 k-points, 12 steps) on 4 vCPUs (Intel Xeon).", "r²SCAN+rVV10 relaxation, 4 runs (spin-polarised): from 24 s (4 atoms, 512 k-points, 2 steps) to 8.9 min (16 atoms, 128 k-points, 4 steps) on 16 vCPUs (Intel Xeon), summing to 13 min.", "r²SCAN+rVV10 single point (4 atoms, 108 k-points, light settings): 7 s on 4 vCPUs (Intel Xeon).", "r²SCAN+rVV10 single point with band energies, 3 runs (16 atoms, spin-polarised): from 2.1 min (36 k-points, bands at 12 k-points) to 5.5 min (128 k-points, bands at 123 k-points) on 16 vCPUs (Intel Xeon), summing to 12 min.", "r²SCAN+rVV10+SOC single point with band energies, 2 runs (16 atoms, 36 k-points): 1.7 min (bands at 12 k-points) and 2.1 min (with a search for the band edges over many further k-points) on 16 vCPUs (Intel Xeon).", "Together these used 8.7 vCPU-hours."]}}